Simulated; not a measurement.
{"molecule": "SnFCl2", "what": "The cross section and rate for the ionisation of dichlorofluorotin by electrons, with its polarisability, in the gas", "formula": "Cl2FSn", "about": "Each species is calculated as one molecule in vacuum, in its lowest form found. Molecules are chosen to fill series, and some have never been made.", "series": ["The ions of MFCl2, in the gas", "The ions of SnCl2X, in the gas", "The ions of SnFX2, in the gas", "The ions of SnFₙCl2, in the gas", "The ions of SnF₃₋ₙClₙ, in the gas", "The ions of SnFClₙ, in the gas"], "method": {"structure": "The lowest form found of the neutral, a doublet, from starts that the learned potential OrbMol-v2 proposed. It was relaxed in ωB97X-D3(BJ), in PySCF.", "cross_section": "The binary-encounter-Bethe (BEB) model of Kim and Rudd (Phys. Rev. A 50, 3954), a formula with no fitted constant, on the binding and kinetic energies of Hartree–Fock orbitals from PySCF 2.15.1. Those are in def2-TZVP. The level with the largest share (91%) of the orbital that ωB97X-D3(BJ)'s ion lacks is moved to ωB97M-V's vertical ionisation energy, as is any that lies above that, and the others keep Hartree–Fock's energies, which are often too deep. The rates depend strongly on those levels, so they're rougher than the peak. It's the total over all the ions that a collision gives, but leaves out excitation followed by autoionisation. Orbitals of like energies are listed together. Atoms beyond Ne have that basis uncontracted, and SBKJC core potentials, after Huo and Kim (Chem. Phys. Lett. 319, 576). Ionisation from those cores is left out.", "on_G₀W₀'s_levels": "The same sum, on ωB97X-D3(BJ)'s orbitals in that basis, with their binding energies from PySCF's G₀W₀ (density-fitted, by analytic continuation), and with no level moved. Each estimates a band of the photoelectron spectrum, without spin–orbit coupling, though beyond about 20 eV a real band often breaks up into satellites. Levels that DFT puts deeper than 40 eV only keep DFT's energies, and are marked so. A level's make-up is Löwdin's, in the free atoms' orbitals. Each spin has levels of its own, which only roughly stand for the ion's multiplets.", "dipole_and_polarisability": "ωB97M-V without its VV10 term, in PySCF, with all electrons in x2c-TZVPPall and diffuse functions. The polarisability is the electronic part alone, from the dipole in small static fields."}, "checks_against_measurements": ["On 13 measured peak cross sections of main-group molecules (etchants, CO2 and halides of Si, Ga, Ge and Sn), BEB on Hartree–Fock's levels is off by a mean of 1.54 Å² (20.6%), and it misses the limits that were set beforehand (20% in values, 50% in their differences, and 85% of those with the right sign). Its mean signed error is -9.8%, and its largest is 3.71 Å². Its differences between related molecules are 38% off, and 10 of the 11 that are clearly not zero have the right sign. On those 13, BEB on G₀W₀'s levels is off by 22.7%, and misses the limits too. On 7 more (alcohols, oxides of nitrogen and C2H2), which are too few to judge, the two are off by 12.5% and 20.6%, or 16.1% and 19.5% with a rough value for SiMe4.", "The rates, and the cross sections away from the peak, aren't checked.", "On 240 measured photoelectron bands up to 20 eV, of 50 small closed-shell molecules with no metal (matched in order), G₀W₀ is off by a mean of 0.24 eV (1.6%) and at most 1.0 eV, which passes the limit of 3% that was set beforehand. On 58 measured first bands of closed shells, many with heavy atoms, G₀W₀ is off by a mean of 0.15 eV (1.3%) and at most 0.5 eV, which passes the limit of 3% that was set beforehand. Radicals' aren't checked.", "On 16 measured polarisabilities (of hydrides, halides, three metallocenes and OsO4), ωB97M-V is off by a mean of 0.31 Å³ (3.6%), which passes the limit of 6% that was set beforehand, as do its trends. It had no case like this one, so this counts as unchecked."], "vertical_ionisation_energy_eV": {"ωB97M-V": 10.05, "PBE0-D3(BJ)": 10.01, "r²SCAN-D4": 9.99, "B2GP-PLYP-D3(BJ)": 10.01, "CCSD(T)": 9.99}, "Hartree–Fock_orbitals_[binding_eV,kinetic_eV,electrons]": [[10.9, 21.5, 1, "moved to the ionisation energy"], [13.0, 23.4, 3], [13.4, 23.3, 4], [13.8, 21.7, 1], [13.9, 24.5, 1], [14.8, 25.8, 1], [15.6, 37.4, 1], [16.5, 45.5, 1], [17.0, 78.3, 3], [17.2, 77.0, 1], [18.7, 50.5, 1], [19.6, 46.0, 1], [29.7, 14.3, 3], [30.3, 13.9, 1], [41.7, 104.1, 2], [714.7, 1013.5, 2]], "BEB_cross_section_Å²": {"12 eV": 0.162, "15 eV": 0.974, "20 eV": 3.3, "30 eV": 6.6, "50 eV": 9.33, "70 eV": 9.93, "100 eV": 9.69, "200 eV": 7.7, "500 eV": 4.53, "1000 eV": 2.75}, "its_peak": {"eV": 75, "Å²": 9.95}, "BEB_rate_coefficient_for_Maxwellian_electrons_m³_per_s": {"kT = 2 eV": {"value": 1.5e-16, "with_the_methods'_highest_and_lowest_ionisation_energies": [1.5e-16, 1.5e-16]}, "kT = 3 eV": {"value": 1.5e-15, "with_the_methods'_highest_and_lowest_ionisation_energies": [1.5e-15, 1.5e-15]}, "kT = 5 eV": {"value": 1.1e-14, "with_the_methods'_highest_and_lowest_ionisation_energies": [1.1e-14, 1.1e-14]}, "kT = 10 eV": {"value": 6.5e-14, "with_the_methods'_highest_and_lowest_ionisation_energies": [6.5e-14, 6.5e-14]}}, "on_G₀W₀'s_levels": {"G₀W₀_levels_[binding_eV,kinetic_eV,electrons,make-up]": [[10.3, 24.9, 1, "37% Cl 3p, 29% Sn 5s"], [12.3, 23.9, 3, "99% Cl 3p"], [12.6, 25.3, 4, "92% Cl 3p"], [13.0, 25.1, 1, "84% Cl 3p"], [13.3, 37.5, 1, "69% Cl 3p, 23% F 2p"], [13.8, 46.1, 1, "59% Cl 3p, 36% F 2p"], [14.6, 52.1, 1, "52% F 2p, 34% Cl 3p"], [14.7, 74.0, 2, "86% F 2p"], [14.8, 65.5, 1, "73% F 2p"], [15.0, 56.8, 2, "58% F 2p, 30% Cl 3p"], [17.2, 36.5, 1, "33% F 2p, 29% Sn 5s"], [17.7, 32.6, 1, "36% Sn 5s, 28% F 2p"], [25.3, 14.4, 3, "88% Cl 3s"], [25.7, 14.0, 1, "85% Cl 3s"], [35.6, 104.6, 2, "91% F 2s"], [673.1, 1012.9, 2, "100% F 1s", "DFT's"]], "BEB_cross_section_Å²": {"12 eV": 0.123, "15 eV": 1.32, "20 eV": 4.01, "30 eV": 7.64, "50 eV": 10.6, "70 eV": 11.2, "100 eV": 10.8, "200 eV": 8.56, "500 eV": 5.01, "1000 eV": 3.03}, "its_peak": {"eV": 73, "Å²": 11.2}, "BEB_rate_coefficient_for_Maxwellian_electrons_m³_per_s": {"kT = 2 eV": 1.8e-16, "kT = 3 eV": 1.8e-15, "kT = 5 eV": 1.4e-14, "kT = 10 eV": 7.5e-14}, "agreement": "Its first level, at 10.29 eV, is 2% above ωB97M-V's vertical ionisation energy. Its peak is 12% above that on Hartree–Fock's levels, and its rate at kT = 3 eV is 24% above theirs."}, "in_ωB97M-V": {"dipole_moment_D": 2.46, "mean_polarisability_Å³": 10.2}, "atoms_in_ωB97X-D3(BJ)_Å": "Sn 0.000 0.000 0.000; F -0.155 1.474 -1.214; Cl -1.317 0.565 1.814; Cl 2.220 -0.041 0.642", "run_times": ["ωB97X-D3(BJ) relaxations of a neutral species, with its vibrations, and its single points in four functionals and with spin–orbit coupling, and its ions at that structure, its Hartree–Fock orbitals and its dipole in small fields, in PySCF (4 atoms): 341 s on 4 vCPUs (AMD EPYC).", "ωB97X-D3(BJ) single points of a neutral and its cation, with the neutral's Hartree–Fock orbitals and G0W0 levels, in PySCF (4 atoms): 54 s on 4 vCPUs (AMD EPYC)."]}